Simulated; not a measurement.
{"formula": "C8H13N2O5P", "space_group": "Pc", "property": "spin–orbit splittings at the band edges", "method": {"name": "r²SCAN with spin–orbit coupling", "program": "dft", "known_error": "In our tests on 11 semiconductors with no atom heavier than tellurium, r²SCAN's split-off energies were typically 5% under the measured ones (in Carrier and Wei, arXiv:cond-mat/0403409), while its gaps are usually too narrow, and its spin splittings have had only one test against measurement (Sakano et al., arXiv:1205.3005)."}, "notes": ["The bands, and so the gap, were made self-consistent with spin–orbit coupling, with no atom moved.", "Coordinates of k are in the reciprocal axes of the conventional cell.", "The remaining notes are on the crystal's structure and ground state.", "The gap in r²SCAN+rVV10 is typically 20 to 30% too narrow, by our tests."], "structure": {"cell": {"a": 4.38, "b": 13.688, "c": 9.273, "beta": 113.52}, "sites": [["C", "2a", 0, 0.0186, 0], ["C", "2a", 0.023, 0.3987, 0.3413], ["C", "2a", 0.0252, 0.198, 0.9799], ["C", "2a", 0.2006, 0.1058, 0.9795], ["C", "2a", 0.3347, 0.3664, 0.8025], ["C", "2a", 0.6365, 0.3146, 0.9089], ["C", "2a", 0.8306, 0.4095, 0.1678], ["C", "2a", 0.8615, 0.3351, 0.0604], ["H", "2a", 0.2305, 0.0993, 0.8682], ["H", "2a", 0.1721, 0.3168, 0.7125], ["H", "2a", 0.2027, 0.3985, 0.8686], ["H", "2a", 0.2881, 0.4115, 0.3728], ["H", "2a", 0.3218, 0.1954, 0.2919], ["H", "2a", 0.4471, 0.1085, 0.0757], ["H", "2a", 0.4048, 0.4263, 0.7435], ["H", "2a", 0.6242, 0.1895, 0.7613], ["H", "2a", 0.753, 0.017, 0.9037], ["H", "2a", 0.783, 0.1451, 0.5688], ["H", "2a", 0.9302, 0.4516, 0.4018], ["H", "2a", 0.9712, 0.0259, 0.1112], ["H", "2a", 0.997, 0.3248, 0.3792], ["P", "2a", 0.1851, 0.0982, 0.4976], ["O", "2a", 0.1861, 0.1146, 0.3369], ["O", "2a", 0.3753, 0.255, 0.2324], ["O", "2a", 0.5323, 0.1049, 0.6297], ["O", "2a", 0.634, 0.4766, 0.1109], ["O", "2a", 0.9541, 0.1746, 0.5326], ["N", "2a", 0.0984, 0.2609, 0.0984], ["N", "2a", 0.7429, 0.2303, 0.8649]], "relaxed_in": "r²SCAN+rVV10", "starting_structure": "a measured one from the Crystallography Open Database"}, "values": {"r²SCAN_gap_without_the_coupling_eV": 3.49, "r²SCAN_gap_with_the_coupling_eV": 3.49, "valence_top_at": "zone-boundary point k = (0.5, 0, 0)", "conduction_bottom_at": "Γ", "valence_spin_splitting_meV": 0, "valence_spin_splitting_coefficient_α_eV_Å": "under 0.05", "conduction_spin_splitting_meV": 0, "conduction_spin_splitting_coefficient_α_eV_Å": "under 0.05"}, "ground_state": {"method": "r²SCAN+rVV10", "program": "dft", "energy_above_hull_meV_per_atom": 235, "magnetic_order": "none"}, "notes_on_the_results": {"notes": ["Without the coupling, neither edge is a threefold level that lies clear of the other bands, so no split-off energy is given.", "Spins at the valence edge: the band's two branches lie within 1 meV of each other. Near the zone-boundary point k = (0.5, 0, 0) they have no splitting that is linear in k, or one with a coefficient under 0.05 eV Å.", "Spins at the conduction edge: the band's two branches lie within 1 meV of each other. Near Γ they have no splitting that is linear in k, or one with a coefficient under 0.05 eV Å.", "The remaining notes are on the crystal's structure and ground state.", "Its volume ends 5% smaller than in the measured structure from which it began. The calculation leaves out thermal and zero-point expansion."]}, "run_times": {"this_property": ["r²SCAN single point, 2 runs (58 atoms): 10 s (20 k-points) and 22 s (84 k-points) on 16 vCPUs (AMD EPYC).", "r²SCAN single point with band energies, 2 runs (58 atoms, 20 k-points): 22 s (bands at 28 k-points) and 34 s (bands at 91 k-points) on 16 vCPUs (AMD EPYC).", "r²SCAN+SOC single point with band energies (58 atoms, 20 k-points, with a search for the band edges over many further k-points): 98 s on 16 vCPUs (AMD EPYC).", "Together these used 50 vCPU-minutes."]}}